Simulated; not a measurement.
{"material": "P4/mmm CoPt(001) on P4/nmm ZrS(001)", "family": "joints between two conductors", "design": {"substrate": "ZrS", "film": "CoPt", "fit": 1}, "method": "One abrupt interface between two stoichiometric slabs in vacuum, at 0 K, with the film strained to the substrate. Indices are on the axes of each space group's standard setting. Each crystal was relaxed beforehand in r²SCAN+rVV10 in VASP. The learned potential PET-MAD ranked its faces and endings, and with D3 chose the arrangement, and but for magnetic metals and some other magnets set the film's thinning and inner displacements and each slab's far face, which DFT holds as they are. r²SCAN+rVV10 in our DFT code (PAW, 480 eV, dipole correction) relaxed up to 6 Å on each side of the interface, and the same atoms of each slab alone, for up to three pairs of endings. The values are those of the pair with the highest work of separation less the cost of its two cuts, which is the potential's less what the bare slabs gain in DFT.", "check_against_measurements": {"summary": "The works were compared with published values for 30 pairs. The 6 pairs of solid elements, whose values rest on estimated surface energies, were 0.27 J/m² off (root mean square), but the 24 of a metal on a carbide, nitride or boride, mostly measured as liquid drops and then raised by 28% (the median by which the solid metals' calculated surface energies exceed their liquids' measured surface tensions), were 1.3 J/m² too high on average, and their differences hardly beat predicting none (1.15 against 1.26 J/m²). The work functions of 41 faces, nearly all of elements, were 0.31 eV off, and 0.11 eV too low on average. Works between other compounds, and the distance, are unchecked. About a fifth of the library was added after this comparison: most of its magnets, ordered alloys and semimetals, every crystal of over 24 atoms, and those with Pr, Nd or a noble gas.", "properties": {"work of separation": {"bar": "missed, with an error in a change of 1.18 J/m², against a bar of 0.45 and 1.44 for predicting no change", "least_change_taken_as_resolved": "1.45 J/m²"}, "contact potential": {"bar": "missed, with an error in a change of 0.41 eV, against a bar of 0.30 and 0.82 for predicting no change", "least_change_taken_as_resolved": "0.45 eV"}}}, "warnings": ["Nothing tests how far the two crystals would react in time, or whether this interface could be grown. Other faces, endings or oxygen contents can give very different values."], "caution": "Some of these results are doubtful; see the notes after them.", "substrate": {"formula": "ZrS", "space_group": "P4/nmm", "lattice_lengths_A": [3.592, 3.592, 5.526], "face": "(001)", "cells_in_the_ending": 1, "outer_planes_before_relaxing": "S, Zr at 0.6 Å, Zr at 2.7 Å", "on_the_relaxed_bare_face": "each element's outermost atom lies at a depth of 0.0 Å for S and 0.6 Å for Zr", "bare_work_function_eV": 3.27}, "film": {"formula": "CoPt", "space_group": "P4/mmm", "lattice_lengths_A": [2.672, 2.672, 3.711], "face": "(001)", "cells_in_the_ending": 1, "outer_planes_before_relaxing": "Pt, Co at 1.9 Å", "on_the_relaxed_bare_face": "each element's outermost atom lies at a depth of 0.0 Å for Pt and 1.9 Å for Co", "note": "The lattice lengths are the unstrained crystal's, and the bare levels the strained film's.", "bare_work_function_eV": 5.2}, "fit": "2 cells of CoPt(001) on 1 of ZrS(001), with [1-10] along [100], in 12.9 Å² and 28 atoms; the film is strained by −4.9% and −4.9% in the plane and +5.4% along its normal", "values": {"work_of_separation_J_per_m2": 2.66, "shortest_distance_across_A": 2.76, "contact_potential_eV": 1.93}, "standard_errors": {}, "definitions": {"work_of_separation_J_per_m2": "The energy to part the interface into two relaxed slabs, with the film still strained.", "shortest_distance_across_A": "The shortest distance between an atom of the substrate and one of the film.", "contact_potential_eV": "The film's work function less the substrate's, on the bare faces that join."}, "search": ["the learned potential PET-MAD, with D3's dispersion, relaxed 32 placings of 2 pairs of endings, and has a work of separation of 3.39 J/m² for this one", "ZrS ends, before relaxing and in one cell of its face, in S, Zr at 0.6 Å, Zr at 2.7 Å", "CoPt ends, before relaxing and in one cell of its face, in Pt, Co at 1.9 Å", "the potential has no spin, and was given Ni in place of Co", "in the search, ferromagnetic CoPt kept its bulk's structure throughout"], "other_endings": ["in the same DFT with CoPt ending in Co, Pt at 1.9 Å, which ranks 0.16 J/m² behind: contact potential +1.27 eV and work of separation 2.51 J/m², with a bare work function of 4.54 eV for CoPt and Co–S nearest across (its joined cell's furthest atom, of Pt, moved 0.05 Å)"], "bonding": "shortest distance across 2.76 Å (Pt–Zr, the film's atom first); contacts within 1.17 times their covalent radii and 0.7 Å of both atoms' shortest: Pt–Zr 31.0 per nm² at 2.76 Å", "structure": {"cell_A": [[3.592, 0.0, 0.0], [0.0, 3.592, 0.0], [0.0, 0.0, 44.8]], "symbols": "S Zr Zr S S Zr Zr S S Zr Zr S Co Pt Co Pt Co Pt Co Pt Co Pt Co Pt Co Pt Co Pt", "substrate_atoms": 12, "positions_from_the_learned_potential_A": [[1.79, 3.58, 6.86], [3.59, 1.79, 7.58], [1.8, 3.58, 9.53], [0.0, 1.79, 10.24], [1.8, 0.0, 12.56], [0.0, 1.8, 13.18], [1.8, 0.0, 15.25], [0.0, 1.8, 15.87], [1.8, 3.58, 18.2], [0.01, 1.78, 18.57], [1.79, 3.58, 22.18], [0.0, 1.78, 21.1], [3.59, 1.77, 37.94], [3.59, 3.57, 35.98], [3.59, 1.77, 34.03], [3.59, 3.57, 32.07], [3.59, 1.77, 30.11], [3.59, 3.57, 28.16], [3.59, 1.77, 26.2], [3.59, 3.57, 24.25], [1.79, 3.57, 37.94], [1.79, 1.77, 35.98], [1.79, 3.57, 34.03], [1.79, 1.77, 32.07], [1.79, 3.57, 30.11], [1.79, 1.77, 28.16], [1.79, 3.57, 26.2], [1.79, 1.77, 24.25]], "relaxed_positions_A": [[1.79, 3.58, 6.86], [3.59, 1.79, 7.58], [1.8, 3.58, 9.53], [0.0, 1.79, 10.24], [1.8, 0.0, 12.56], [0.0, 1.8, 13.18], [1.8, 0.0, 15.25], [0.0, 1.8, 15.87], [1.8, 3.58, 18.23], [0.01, 1.78, 18.51], [1.79, 3.57, 22.19], [-0.0, 1.78, 21.06], [3.59, 1.77, 37.96], [3.59, 3.57, 36.0], [3.59, 1.77, 34.05], [3.59, 3.57, 32.09], [3.59, 1.77, 30.13], [3.59, 3.57, 28.18], [3.59, 1.77, 26.2], [3.59, 3.57, 24.28], [1.79, 3.57, 37.96], [1.79, 1.77, 36.0], [1.79, 3.57, 34.05], [1.79, 1.77, 32.09], [1.79, 3.57, 30.13], [1.79, 1.77, 28.18], [1.79, 3.57, 26.28], [1.79, 1.77, 24.28]], "largest_force_eV_per_A": 0.045}, "notes_on_the_results": {"warnings": ["The joined cell has rearranged, moving an atom of Zr in ZrS by 1.4 Å, and another search could end elsewhere."]}, "run_times": ["structure search with the learned potential PET-MAD and D3 (28 atoms): 61 s on 16 vCPUs (Intel Xeon).", "r²SCAN+rVV10 relaxation of a slab in our DFT code, 5 runs (12 to 28 atoms): 26 to 485 s each on 16 vCPUs (AMD EPYC, Intel Xeon).", "r²SCAN+rVV10 single point of a slab in our DFT code, 4 runs (12 to 28 atoms): 10 to 368 s each on 16 vCPUs (AMD EPYC, Intel Xeon).", "r²SCAN+rVV10 single point of a slab in our DFT code (16 atoms): 1,161 s on 16 vCPUs (Intel Xeon)."]}